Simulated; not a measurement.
{"formula": "CsHoS2", "space_group": "P6_3/mmc", "property": "Bader charges", "method": {"name": "r²SCAN+rVV10, with Bader's analysis of the density", "program": "our DFT code", "known_error": "In our tests on ten compounds of lanthanides with 4f in the core, our DFT code's charge on the lanthanide was 0.03 to 0.08 e higher than VASP's, and no other element's differed by more."}, "notes": ["A Bader charge is not an oxidation state: in a salt it's usually smaller, and in an alloy it also counts how the atoms share the space.", "Our own script averages the atoms' charges, and gives any maximum of the density on a bond between two like atoms of a non-metal or metalloid to those atoms.", "The remaining notes are on the crystal's structure and ground state.", "Ho is calculated as trivalent, with its 4f electrons held in the core, so their moment and levels are left out. Its PAW file is pslibrary's, regenerated with an added f projector that was set by agreement with VASP.", "The gap in r²SCAN+rVV10 is usually too narrow, but the 4f levels that are left out, above all Pr's and Tb's, can really lie inside a wide gap, and make the real one narrower still."], "structure": {"cell": {"a": 4.032, "c": 15.997}, "sites": [["Cs", "2c", "1/3", "2/3", 0.25], ["Ho", "2a", 0, 0, 0], ["S", "4f", "1/3", "2/3", 0.5913]], "relaxed_in": "r²SCAN+rVV10", "starting_structure": "a calculated one from the Materials Project"}, "values": {"mean_charges_e": {"Cs": 0.78, "Ho": 1.98, "S": -1.38}, "mean_basin_volumes_Å3": {"Cs": 34.4, "Ho": 15.4, "S": 31.4}}, "ground_state": {"method": "r²SCAN+rVV10", "program": "our DFT code", "energy_above_hull_meV_per_atom": 0, "magnetic_order_without_4f_moments": "none"}, "run_times": {"this_property": ["Our DFT code, r²SCAN+rVV10 single point with Bader charges (8 atoms, 243 k-points): 17 s on 4 vCPUs (AMD EPYC)."]}}